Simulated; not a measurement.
{"formula": "Ba8In8O19", "space_group": "Cm", "property": "band gap under pressure", "method": {"name": "r²SCAN, from cells of slightly less and more volume with the shape and atoms relaxed, at 0 K", "program": "dft", "known_error": "In our tests of r²SCAN on nine mostly stiff crystals without moments, the gap's dE/d ln V was on average 1.0 eV from the measured one and its dE/dP 7 meV per GPa, though a soft crystal's error per GPa can be many times that."}, "notes": ["The remaining notes are on the crystal's structure and ground state.", "The gap of an oxide of Zn, Cd, In or tetravalent Sn in r²SCAN is often half the real one."], "structure": {"cell": {"a": 8.632, "b": 16.593, "c": 8.498, "beta": 91.66}, "sites": [["Ba", "4b", 0, 0.1372, 0], ["Ba", "4b", -0.0008, 0.36, 0.5024], ["Ba", "4b", 0.0183, 0.3614, 0.9884], ["Ba", "4b", 0.0235, 0.1454, 0.4871], ["In", "2a", 0.2398, 0, 0.7801], ["In", "2a", 0.3007, 0, 0.2261], ["In", "2a", 0.7503, 0, 0.3308], ["In", "2a", 0.8013, 0, 0.6852], ["In", "4b", 0.2585, 0.2526, 0.2419], ["In", "4b", 0.2576, 0.2527, 0.7441], ["O", "2a", 0.0053, 0, 0.8278], ["O", "2a", 0.365, 0, 0.9926], ["O", "2a", 0.5077, 0, 0.3554], ["O", "4b", 0.0074, 0.2412, 0.7469], ["O", "4b", 0.008, 0.2595, 0.2471], ["O", "4b", 0.2162, 0.1133, 0.2605], ["O", "4b", 0.2198, 0.3883, 0.7602], ["O", "4b", 0.2604, 0.2583, 0.4926], ["O", "4b", 0.2619, 0.243, 0.9933], ["O", "4b", 0.275, 0.1144, 0.702], ["O", "4b", 0.2832, 0.39, 0.2181]], "relaxed_in": "r²SCAN", "starting_structure": "a calculated one from the Materials Project"}, "values": {"gap_slope_with_pressure_meV_per_GPa": 47.7, "gap_slope_with_log_volume_eV": -4.59, "least_direct_gap_slope_with_log_volume_eV": null, "hydrostatic_bulk_modulus_GPa": 96.1}, "ground_state": {"method": "r²SCAN", "program": "dft", "energy_above_hull_meV_per_atom": 15, "band_gap_eV": 1.86, "magnetic_order": "none"}, "notes_on_the_results": {"notes": ["With 2% less and more volume (steps of 0.02 in ln V), and the shape and atoms relaxed, the pressure changes by +2.01 and −1.84 GPa, which is a bulk modulus of 96.1 GPa. Each 1% of volume changes a by 0.31%, b by 0.38% and c by 0.31%, and the angles too.", "The r²SCAN gap changes by +87 meV when squeezed and by −96 meV when stretched, so dE/d ln V is −4.59 eV and dE/dP is 47.7 meV per GPa.", "The least direct gap is given no slope, since the cell folds the bands of a smaller one."]}, "run_times": {"this_property": ["r²SCAN relaxation in a fixed cell, 7 runs (35 atoms, 81 k-points): from 81 s (3 steps) to 3.1 min (7 steps) on 16 vCPUs (AMD EPYC), summing to 17 min.", "r²SCAN single point with band energies, 3 runs (35 atoms, 16 k-points, bands at 27 k-points): 28 to 33 s each on 16 vCPUs (AMD EPYC), summing to 92 s.", "Together these used 4.9 vCPU-hours."]}}